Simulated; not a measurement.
{"formula": "ZnSnP2", "space_group": "I-42d", "property": "the electronic and static permittivities, Born charges and optical vibrations at Γ", "method": {"name": "the dielectric response, starting from the crystal as relaxed in B3LYP", "program": "our DFT code", "run_in": "B3LYP", "by_quantity": ["birefringence: B3LYP, of the electrons alone, at long wavelengths; in size", "refractive index: B3LYP, of the electrons alone, at long wavelengths"], "in_general": "Perturbation theory gives the electronic permittivity and, except in most magnets, the Born charges. Where it can't take the ground state's functional, another stands in. Harmonic vibrations give the ions' part. Against measurements, r²SCAN's electronic permittivity was typically 5% off (HSE06's 2%), at worst 31% high or 66% low, and the top frequency 3%. Across 120 crystals, r²SCAN's static permittivity was typically 4% off below 20, and 21% above. Our DFT code gives the electrons' response and force constants. A repeat uses VASP. Our own scripts take slopes where runs give only forces or Berry phases, impose symmetry and sum rules, find the modes, and apply Gonze and Lee's formulas.", "caveats": ["Our DFT code calculated the response to a field and the vibrations at Γ by perturbation theory in B3LYP, for the relaxed crystal. The force constants come from a coarser k-mesh than usual, and are corrected by the change that r²SCAN shows between the two. The field's k-mesh was a little too coarse. So the response is corrected by two thirds of the change that r²SCAN shows from that mesh to a converged one, since HSE06's electronic permittivity changed by about that share in our tests."]}, "values": {"electronic_permittivity": 10.08, "static_permittivity": 12.6, "refractive_index": 3.174, "birefringence": 0.018, "lowest_optical_vibration_at_Γ_in_cm⁻¹": 90, "highest_vibration_at_Γ_without_the_longitudinal_shift_in_cm⁻¹": 345, "highest_vibration_at_Γ_with_the_longitudinal_shift_in_cm⁻¹": 351}, "structure": {"cell": {"a": 5.752, "c": 11.5}, "sites": [["Zn", "4a", 0, 0, 0], ["Sn", "4b", 0, 0, 0.5], ["P", "8d", 0.2329, 0.25, 0.125]], "relaxed_in": "B3LYP", "starting_structure": "a calculated one from the Materials Project"}, "notes_on_the_results": {"notes": ["Our DFT code calculated the response to a field and the vibrations at Γ by perturbation theory in B3LYP, for the relaxed crystal. The force constants come from a coarser k-mesh than usual, and are corrected by the change that r²SCAN shows between the two. The field's k-mesh was a little too coarse. So the response is corrected by two thirds of the change that r²SCAN shows from that mesh to a converged one, since HSE06's electronic permittivity changed by about that share in our tests. Uncorrected, its mean is 9.93.", "Electronic permittivity ε∞, with the ions held: 10.04 in the plane of a and b and 10.15 along c, with a mean of 10.08. Well below the gap and above the vibrations, the mean gives a refractive index of 3.174, and the birefringence is 0.018, with the higher index for a field along c.", "Born charges in e, as means over directions: Zn +1.97, Sn +2.53, P −2.25.", "Static permittivity, with the ions free and the cell held: 12.6 in the plane of a and b and 12.7 along c, with a mean of 12.6. Of the 2.57 that the ions add to the mean, 0.80 comes from the vibration at 300 cm⁻¹ (kinetic energy 75% P and 18% Zn), 0.72 from that at 311 cm⁻¹ (80% P and 16% Sn) and 0.65 from that at 291 cm⁻¹ (82% P and 16% Zn). The lowest vibration that adds 0.1 or more is at 166 cm⁻¹ (65% Zn and 34% Sn), and adds 0.11. The polar vibrations' mean frequency, weighted by what each adds and taken over inverse squares, is 289 cm⁻¹.", "Optical vibrations at Γ, without the longitudinal shift, in cm⁻¹: 90* (×2), 101*, 104, 118* (×2), 166* (×2), 196, 289, 291* (×2), 294, 300*, 311* (×2), 326* (×2), 326, 340, 345*. Those marked * are infrared-active. The lowest one's kinetic energy is 44% Sn, 42% Zn and 14% P, and the highest one's 90% P. With the field that a long polar wave brings, the highest frequency in any direction is 351 cm⁻¹, and that vibration's kinetic energy is 84% P and 15% Sn."]}, "run_times": {"this_calculation": ["Our DFT code, B3LYP DFPT Γ-point phonons with their ground state (8 atoms, 32 k-points): 6.4 min on 16 vCPUs (Intel Xeon).", "Our DFT code, r²SCAN DFPT Γ-point phonons with their ground state (8 atoms, 32 k-points): 3.3 min on 4 vCPUs (Intel Xeon).", "Our DFT code, r²SCAN DFPT Γ-point phonons with their ground state (8 atoms, 147 k-points): 86 s on 16 vCPUs (AMD EPYC).", "Our DFT code, B3LYP single point (8 atoms, 75 k-points): 24 s on 16 vCPUs (AMD EPYC).", "Our DFT code, B3LYP DFPT permittivity and Born charges with their ground state, 2 runs (8 atoms): 6.0 min (75 k-points) and 15 min (6×6×6 k-mesh) on 32 vCPUs.", "Our DFT code, r²SCAN DFPT permittivity and Born charges with their ground state (8 atoms, 75 k-points): 3.2 min on 4 vCPUs (Intel Xeon).", "Our DFT code, r²SCAN DFPT permittivity and Born charges with their ground state, 3 runs (8 atoms): from 63 s (6×6×6 k-mesh) to 15 min (432 k-points, 1,512-point non-uniform k-mesh for the field's response in a reduced basis) on 16 vCPUs, summing to 18 min.", "Together these used 19 vCPU-hours."]}}